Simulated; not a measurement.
{"formula": "MnNi3Ga2", "space_group": "P4/mmm", "property": "orbital make-up of the electronic states", "method": {"name": "r²SCAN, with Löwdin's projections of the states", "program": "our DFT code", "known_error": "In our tests on 61 crystals, our DFT code and VASP agreed within 0.05 eV on a centre and 1 point on a share nine times in ten, but another choice of orbitals often changes a share by 10 to 60% of itself, and typically moves a centre by 0.1 eV, or by 0.3 for an early metal's d and 0.7 for a metal's p."}, "notes": ["Our DFT code projects the states on free atoms' orbitals, made orthogonal by Löwdin's method, and our own script averages over energy, so counts and shares are approximate.", "A shell's centre is the mean energy of the middle 80% of its filled states, over all its element's atoms, and its marks are the means around their 10% and 90% points. Its count includes its share of the bonds, so a formally empty shell has one too.", "Energies are from the Fermi level, and states are counted down to −12 eV, or −17 for Ga 4s and Ga 4p. A shell may have gaps between its marks, so its centre is a mean and needn't be a level. Weight in a distant band can pull a mark far out, and the centre too.", "Densities of states are of both spins, and are converged to about 5%, except beside narrow peaks and in dips. Those at the Fermi level are averaged over about 0.1 eV, so beside a steep edge they take in its tail.", "The rest of the states lies in shells that aren't named, such as most elements' outer s, or in no orbital, as between the atoms. Most metals' empty p shells aren't projected on, so their neighbours' counts and shares take in part of that weight.", "The remaining notes are on the crystal's structure and ground state.", "r²SCAN can give a metal moments that are too large, or that the real one lacks, and can choose the wrong order."], "caution": "The crystal's structure or ground state is in some doubt; see the notes after the results.", "structure": {"cell": {"a": 2.935, "c": 8.4}, "sites": [["Mn", "1a", 0, 0, 0], ["Ni", "1d", 0.5, 0.5, 0.5], ["Ni", "2h", 0.5, 0.5, 0.1718], ["Ga", "2g", 0, 0, 0.3321]], "relaxed_in": "r²SCAN", "starting_structure": "a calculated one from the Alexandria database"}, "values": {"filled_shells": {"Mn 3d": {"electrons_per_atom": 5.6, "centre_eV": -2.96, "lower_mark_eV": -4.7, "upper_mark_eV": -1.3}, "Ni 3d": {"electrons_per_atom": 8.9, "centre_eV": -2.27, "lower_mark_eV": -4.0, "upper_mark_eV": -1.1}, "Ga 4s": {"electrons_per_atom": 1.1, "centre_eV": -7.76, "lower_mark_eV": -10.7, "upper_mark_eV": -3.9}, "Ga 4p": {"electrons_per_atom": 2.5, "centre_eV": -4.61, "lower_mark_eV": -8.9, "upper_mark_eV": -1.3}}, "states_at_the_fermi_level_per_eV_per_atom": 0.47, "mean_states_per_eV_per_atom_in_ranges_from_the_fermi_level": {"−1.5 to 0 eV": 0.7, "−0.3 to 0 eV": 0.54, "0 to 0.3 eV": 0.43, "0 to 1.5 eV": 0.43}, "shares_at_the_fermi_level_percent": {"Ni 3d": 60, "Ga 4p": 15, "Mn 3d": 9, "Ga 4s": 3, "the rest": 13}, "states_at_the_fermi_level_per_eV_per_atom_of_its_element": {"Mn 3d": 0.24, "Ni 3d": 0.57, "Ga 4s": 0.049, "Ga 4p": 0.22}}, "ground_state": {"method": "r²SCAN", "program": "our DFT code", "energy_above_hull_meV_per_atom": 56, "magnetic_order": "antiferromagnetic", "kind_of_order_is_decided_in_this_method": false}, "notes_on_the_results": {"notes": ["Within 1.5 eV of the Fermi level the density of states, per eV and atom and averaged over about 0.1 eV, is highest (2.03) at the lower end of that range. Within 1.5 eV of the Fermi level it is lowest (0.37) at +0.65 eV.", "The remaining notes are on the crystal's structure and ground state.", "Another structure of this formula, one from Alexandria in space group P-3m1, lies 33 meV per atom below the crystal.", "The magnetic order is undecided, since the lowest states are too close to rank with confidence."]}, "run_times": {"this_property": ["Our DFT code, r²SCAN single point with density of states (12 atoms, 432 k-points, 1,936-point k-mesh for the density of states, spin-polarised): 91 s on 16 vCPUs (Intel Xeon)."]}}